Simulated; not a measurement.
{"formula": "CuMgNiF6", "space_group": "P4_2nm", "property": "magnetic ordering temperature, exchange couplings and magnons", "method": {"name": "r²SCAN+U (U = 3 eV on Cu and 2.4 eV on Ni) fit to collinear orders' energies, with a classical Monte Carlo", "program": "The DFT code and UppASD 6.0.2", "known_error": "On oxides and fluorides with a U it was mostly too low, and came within a quarter of the measured ordering temperature for 7 of 9 in our first test but only 1 of 11 in a second, where it gave 0.1 to 2 times the measured one, and it was far too high for a ferromagnetic iodide."}, "notes": ["These values belong to the calculated collinear order, which may well not be the real one, and another order would have others.", "The couplings are from the energies of collinear orders, with the relaxed crystal held. 12 runs were made, in cells of up to 36 atoms. The k-meshes have 32 to 75 points.", "The Curie–Weiss temperature is much rougher than an ordering temperature, and can have the wrong sign where couplings compete.", "With a U the couplings and magnons may still be too strong. Classical spins order too low, which can hide that in the temperature.", "The remaining notes are on the crystal's structure and ground state.", "In our tests on five chlorides and bromides, the gap in r²SCAN with a U was up to 1.5 eV too narrow. We have tested no fluoride, whose gap may be several eV too narrow.", "r²SCAN+U can choose the wrong magnetic order, or give one to a crystal that really has none.", "Where Cu is beyond divalent, the gap and the moments can be false: r²SCAN with a U gave both to LaCuO₃, whose films are paramagnetic metals (Wang et al., arXiv:2504.07369, 2025)."], "caution": "The crystal's structure or ground state is in some doubt; see the notes after the results.", "values": {"neel_temperature_K": null}, "structure": {"cell": {"a": 4.597, "c": 9.406}, "sites": [["Cu", "2a", 0, 0, 0], ["Mg", "2a", 0, 0, 0.3324], ["Ni", "2a", 0, 0, 0.6676], ["F", "4c", 0.2023, 0.2023, 0.4979], ["F", "4c", 0.198, 0.198, 0.1717], ["F", "4c", 0.2006, 0.2006, 0.8297]], "relaxed_in": "r²SCAN+U (U = 3 eV on Cu and 2.4 eV on Ni)", "starting_structure": "a calculated one from the Alexandria database"}, "ground_state": {"method": "r²SCAN+U", "program": "dft", "energy_above_hull_meV_per_atom": 16, "magnetic_order": "antiferromagnetic", "kind_of_order_is_decided_in_this_method": false}, "notes_on_the_results": {"notes": ["Without a U, this fit gave KCuF₃ five times its measured temperature, so with spins on Cu none of the figures below is given as a value.", "They are fitted to E = −Σ J e·e over pairs of unit vectors, so a positive J favours parallel spins. There are 7 couplings, out to 5.7 Å, which take in those of longer bonds. Of the couplings, 3 are too small to tell from none, and taken as none. The fit misses the energies by 0.04 meV per spin, where those energies span 8.1 meV per spin. The spins are Cu 1.0 and Ni 2.0 μB, by the orders' net moments.", "The chief couplings in meV, each with the first atom's number of such neighbours and how their spins lie: Cu–Ni +0.81 (1 at 3.13 Å, parallel), −2.86 (2 at 3.61 Å, opposed), −0.92 (2 at 3.61 Å, opposed), −0.07 (4 at 5.56 Å, parallel).", "All of one atom's couplings add up to: Cu +8.08, Ni +8.08 meV. In such a sum each counts as positive where it favours this order. In the model, parallel spins lie 7.6 meV per spin above this order, with the structure held.", "In the model this order is stable against every small turn, so no spiral, canting or other order lies lower.", "In a classical Monte Carlo (UppASD) it orders at 18 K, against 31 K in mean field. The Curie–Weiss temperature is −22 K.", "Magnons, by UppASD's linear spin-wave theory without anisotropy: their band is 16 meV wide, and long waves travel at 2.1 km/s in the fastest direction and 1.1 in the slowest.", "With the same couplings, quantum spins that all had one S would have mean-field and Curie–Weiss temperatures (S + 1)/S times as large as these classical ones. But the model's moments differ in size, and if the real spins do too, no such factor holds.", "The remaining notes are on the crystal's structure and ground state.", "The magnetic order is undecided, since the lowest states are too close to rank with confidence."]}, "run_times": {"this_property": ["r²SCAN+U single point, 11 runs (spin-polarised): from 23 s (18 atoms, 75 k-points) to 54 s (36 atoms, 32 k-points) on 4 vCPUs (AMD EPYC), summing to 6.9 min.", "r²SCAN+U single point (36 atoms, 32 k-points, spin-polarised): 25 s on 16 vCPUs (AMD EPYC).", "UppASD, classical Heisenberg Monte Carlo temperature scan with the model's ground state and spin waves (4 spins and 18 couplings per cell, supercells of some thousands of spins): 16 s on 16 vCPUs (AMD EPYC).", "Together these used 38 vCPU-minutes."]}}